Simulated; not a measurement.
{"formula": "V2MoMnB4", "space_group": "Pmm2", "property": "magnetic ground state among collinear orders", "method": {"name": "r²SCAN", "program": "dft", "known_error": "On metals of V to Ni other than oxides and halides in our tests, it told rightly whether a magnet has a net moment or is an antiferromagnet in 82 of 96, made strong magnets' net moments 14% too large on average, and gave moments to 13 of 22 that have no magnetic order. Its competing phases and elements may have used any of our builds. Put on one zero, their energies agreed within 0.13 meV per atom in nine of ten, but about one magnetic run in fifty ended in another state."}, "notes": ["The moments are spins alone, and a site's is that within a sphere whose radius is about 0.4 of its atom's shortest bond.", "A label such as V1 counts that element's sites, in the structure's order.", "Plain r²SCAN's moments in the antiferromagnetic metals that we tested were about right where the measured ones are large, but 1 to 2 μB too high where those are about 2 μB or less. Plain r²SCAN also gives moments, small or large, to many metals that have no magnetic order."], "caution": "Some of these results are doubtful; see the notes after them.", "structure": {"cell": {"a": 2.989, "b": 3.071, "c": 8.058}, "sites": [["V", "1a", 0, 0, 0], ["V", "1b", 0, 0.5, 0.4888], ["Mo", "1c", 0.5, 0, 0.7009], ["Mn", "1d", 0.5, 0.5, 0.2069], ["B", "1a", 0, 0, 0.2817], ["B", "1b", 0, 0.5, 0.7965], ["B", "1c", 0.5, 0, 0.4056], ["B", "1d", 0.5, 0.5, 0.9232]], "relaxed_in": "r²SCAN", "starting_structure": "a calculated one, made by putting other elements into a structure from the Materials Project or the Crystallography Open Database and relaxing it with the learned potential PET-OMat"}, "values": {"magnetic_order": "antiferromagnetic", "kind_of_order_is_decided_in_this_method": true, "net_moment_μB_per_formula_unit": 0.0, "site_moments_μB": {"V1": [0.19, -0.19], "Mn": [2.5, -2.5], "B1": [0.05, -0.05]}, "list_of_orders": [{"order": "the ground state's order (spins opposed in none of the Mn–Mn pairs at 2.99 Å, none at 3.07 Å and all at 8.06 Å)", "energy_meV_per_magnetic_atom": -21}, {"order": "spins opposed in none of the Mn–Mn pairs at 2.99 Å, none at 3.07 Å and half at 8.06 Å", "energy_meV_per_magnetic_atom": -10.9}, {"order": "parallel spins", "energy_meV_per_magnetic_atom": 0}, {"order": "spins opposed in all of the Mn–Mn pairs at 2.99 Å, none at 3.07 Å and none at 8.06 Å", "energy_meV_per_magnetic_atom": 43}]}, "ground_state": {"method": "r²SCAN", "program": "dft", "energy_above_hull_meV_per_atom": 22}, "notes_on_the_results": {"notes": ["By their coarse meshes of k-points, the list's energies can be several meV off.", "Spins are parallel out to 6.83 Å, and opposed in all of the Mn–Mn pairs at 8.06 Å and in none at 8.57 Å. The spins form alternating (001) layers, 8.1 Å apart.", "This is the lowest state found from 16 collinear starts. The list's distances and energies, per Mn, are from rougher runs with fewer k-points, on the structure relaxed from parallel spins. With the two compared states relaxed and with the full k-points, this state lies 18.6 meV per Mn below parallel spins. The list leaves out further states, from +56 up."]}}